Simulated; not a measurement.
{"formula": "SbN2Te2", "space_group": "C2/m", "property": "orbital make-up of the electronic states", "method": {"name": "r²SCAN+rVV10, with Löwdin's projections of the states", "program": "our DFT code", "known_error": "In our tests on 61 crystals, our DFT code and VASP agreed within 0.05 eV on a centre and 1 point on a share nine times in ten, but another choice of orbitals often changes a share by 10 to 60% of itself, and typically moves a centre by 0.1 eV, or by 0.3 for an early metal's d and 0.7 for a metal's p."}, "notes": ["Our DFT code projects the states on free atoms' orbitals, made orthogonal by Löwdin's method, and our own script averages over energy, so counts and shares are approximate.", "A shell's centre is the mean energy of the middle 80% of its filled states, over all its element's atoms, and its marks are the means around their 10% and 90% points. Its count includes its share of the bonds, so a formally empty shell has one too.", "What a shell has below the lowest energy that is counted, as in the 2s bands of N, O and F, is left out, so its count can be short.", "Energies are from the Fermi level, and states are counted down to −12 eV, or −17 for Sb 5s and Te 5s. A shell may have gaps between its marks, so its centre is a mean and needn't be a level. Weight in a distant band can pull a mark far out, and the centre too.", "Densities of states are of both spins, and are converged to about 5%, except beside narrow peaks and in dips. Those at the Fermi level are averaged over about 0.1 eV, so beside a steep edge they take in its tail.", "The rest of the states lies in shells that aren't named, such as most elements' outer s, or in no orbital, as between the atoms.", "These states are calculated without spin–orbit coupling, which would split Sb 5p and Te 5p."], "caution": "The crystal's structure or ground state is in some doubt; see the notes after the results.", "values": {"filled_shells": {"Sb 5s": {"electrons_per_atom": 1.8, "centre_eV": -9.18, "lower_mark_eV": -12.6, "upper_mark_eV": -3.1}, "Sb 5p": {"electrons_per_atom": 2.7, "centre_eV": -3.94, "lower_mark_eV": -9.5, "upper_mark_eV": -2.0}, "N 2p": {"electrons_per_atom": 3.0, "centre_eV": -6.72, "lower_mark_eV": -8.5, "upper_mark_eV": -5.4}, "Te 5s": {"electrons_per_atom": 1.9, "centre_eV": -10.67, "lower_mark_eV": -12.4, "upper_mark_eV": -6.6}, "Te 5p": {"electrons_per_atom": 4.2, "centre_eV": -2.07, "lower_mark_eV": -5.0, "upper_mark_eV": -0.4}}, "states_at_the_fermi_level_per_eV_per_atom": 0.37, "mean_states_per_eV_per_atom_in_ranges_from_the_fermi_level": {"−1.5 to 0 eV": 0.52, "−0.3 to 0 eV": 0.51, "0 to 0.3 eV": 0.26, "0 to 1.5 eV": 0.13}, "shares_at_the_fermi_level_percent": {"Te 5p": 80, "Sb 5s": 16, "Sb 5p": 2, "the rest": 2}, "states_at_the_fermi_level_per_eV_per_atom_of_its_element": {"Sb 5s": 0.3, "Sb 5p": 0.034, "N 2p": 0.004, "Te 5s": 0.002, "Te 5p": 0.74}}, "structure": {"cell": {"a": 7.053, "b": 4.077, "c": 11.292, "beta": 114.27}, "sites": [["Sb", "2a", 0, 0, 0], ["N", "4i", 0.4386, 0.5, 0.5178], ["Te", "4i", 0.4504, 0, 0.1777]], "relaxed_in": "r²SCAN+rVV10", "starting_structure": "a calculated one from the Alexandria database"}, "ground_state": {"method": "r²SCAN+rVV10", "program": "our DFT code", "energy_above_hull_meV_per_atom": 75, "magnetic_order": "none"}, "notes_on_the_results": {"notes": ["Within 1.5 eV of the Fermi level the density of states, per eV and atom and averaged over about 0.1 eV, is highest (0.92) at the lower end of that range. Within 1.5 eV of the Fermi level it is lowest (0.000) at the upper end of that range.", "The remaining notes are on the crystal's structure and ground state.", "The crystal's relaxation moved far from the starting structure."]}, "run_times": {"this_property": ["Our DFT code, r²SCAN+rVV10 single point with density of states (5 atoms, 10×10×10 k-mesh, 19×19×19 k-mesh for the density of states): 33 s on 16 vCPUs (AMD EPYC)."]}}